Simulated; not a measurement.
{"material": "amorphous Hf₃₄Ti₂₇La₂₁Ba₁₈ oxide", "family": "amorphous high-κ oxides", "design": {"base": "Hf", "second": "La", "second_percent": 21, "third": "Ti", "third_percent": 27, "fourth": "Ba", "fourth_percent": 18, "nitrogen": 0}, "nominal_atomic_percent": {"Ba": 6.63, "Hf": 12.52, "La": 7.73, "O": 63.17, "Ti": 9.94}, "method": "The learned potential PET-MAD-S 1.6 cooled 6 melts of about 101 atoms (starting temperature 4200 to 4500 K) at 91 to 99 K/ps, with its pressure corrected to DFT's, to 45% of their starting temperature, and then to 300 K in a few ps. r²SCAN+rVV10 then relaxed each glass's atoms and volume at 0 K. Springs kept the hot anions from pairing. So fast a quench leaves more disorder than a real glass has, and the composition may really crystallise or unmix. VASP then calculated the cells in r²SCAN+rVV10 at one k-point, without spin. A cell counts as relaxed if no force is over 0.15 eV/Å. A learned potential proposes how the ions follow a strain or a field, and directions in which it slides are pinned. That can leave one cell's modulus a fifth too high. The moduli are Voigt's averages, an upper bound. Neighbours are counted within 1.32 times the cation's usual distance to its three nearest anions, and their means are over the cations. The mean bond length averages each kind of bond's median. The formation energy is from the elements' crystals and molecules, whose runs had their own cutoff and k-meshes, with no correction. The electrons' responses are plain r²SCAN's. The spectrum is of independent electrons on a finer mesh, with the empty bands raised by HSE06's shift. Tauc's line is fitted where α is 30,000 to 200,000 per cm, and no gap is given where it ends well below the cells' lowest transitions. The index is at 633 nm, from ε∞ in a finite field, with that spectrum's dispersion.", "check_against_measurements": {"summary": "Against measurements on dense films and bulk glasses of oxides and oxynitrides, this method's mean error, and its root-mean-square error in a change, were: density 1% low and 5% (45 cases); Young's modulus 18% low and 21% (29 cases); index 1% high and 3% (34 cases); dielectric constant κ 3% low and 37% (76 cases); Tauc gap 13% low and 23% (31 cases, and 1 with no value). Over amorphous materials of all sorts, they were 1% high and 2% for 50 bond lengths, and 1% high and 13% for 53 coordination numbers. No formation energy or thermal conductivity was compared.", "properties": {"density": {"bar": "met", "least_change_taken_as_resolved": "12%"}, "Young's modulus": {"bar": "missed, with an error in a change of 21% (23% among films), against a bar of 11% and 64% for predicting no change", "least_change_taken_as_resolved": "26%"}, "refractive index": {"bar": "missed, with an error in a change of 4.1% among films, against a bar of 3.5% and 19% for predicting no change", "least_change_taken_as_resolved": "7%"}, "dielectric constant κ": {"bar": "missed, with an error in a change of 37% (45% among films), against a bar of 15% and 90% for predicting no change", "least_change_taken_as_resolved": "57%"}, "Tauc gap": {"bar": "missed, with an error in a change of 23%, against a bar of 9% and 39% for predicting no change", "least_change_taken_as_resolved": "26%"}, "mean bond length": {"bar": "missed, with an error in a change of 2.7% among films, against a bar of 2% and 22% for predicting no change", "least_change_taken_as_resolved": "4%"}, "mean coordination number": {"bar": "missed, with an error in a change of 13% (15% among films), against a bar of 10% and 69% for predicting no change", "least_change_taken_as_resolved": "17%"}}}, "density_g_per_cm3": {"mean": 6.466, "standard_error": 0.033, "cells": 6}, "youngs_modulus_gpa": {"mean": 86.995, "standard_error": 2.69, "cells": 6}, "refractive_index": {"mean": 2.052, "standard_error": 0.007, "cells": 4}, "static_dielectric_constant": {"mean": 20.092, "standard_error": 0.985, "cells": 4}, "tauc_gap_ev": {"mean": 4.594, "standard_error": 0.028, "cells": 4}, "mean_coordination": {"mean": 6.335, "standard_error": 0.034, "cells": 6}, "mean_bond_length_angstrom": {"mean": 2.307, "standard_error": 0.005, "cells": 6}, "formation_energy_ev_per_atom": {"mean": -3.578, "standard_error": 0.004, "cells": 6}, "reuss_lower_bound_on_youngs_modulus_gpa": 78.698, "neighbours": {"Ba": {"O": {"number": 7.825, "median_distance_angstrom": 2.78}}, "Hf": {"O": {"number": 5.961, "median_distance_angstrom": 2.09}}, "La": {"O": {"number": 7.167, "median_distance_angstrom": 2.511}}, "O": {"Ba": {"number": 0.815, "median_distance_angstrom": 2.78}, "Hf": {"number": 1.18, "median_distance_angstrom": 2.09}, "La": {"number": 0.896, "median_distance_angstrom": 2.511}, "Ti": {"number": 0.805, "median_distance_angstrom": 1.917}}, "Ti": {"O": {"number": 5.15, "median_distance_angstrom": 1.917}}}, "spectrum": {"note": "Near and below the gap it includes the defect states that so fast a quench leaves.", "photon_energy_ev": [3.6, 4.1, 4.6, 5.1, 5.6, 6.1, 6.6, 7.1, 7.6], "epsilon_2": [0.0, 0.002, 0.018, 0.39, 1.31, 2.31, 2.867, 3.703, 4.343]}, "notes_on_the_results": {"remarks": ["HSE06's highest filled and lowest empty levels at Γ, which may be a defect's, lie 4.51, 4.54, 4.14, 4.90 eV apart in the cells. It puts the six levels on each side of the gap 1.21 eV further apart, on average, than r²SCAN does.", "Tauc's line is fitted to the cells' mean r²SCAN spectrum of independent electrons, raised by that much, where α is 30,000 to 200,000 cm⁻¹. α first reaches 10,000 cm⁻¹ at 4.85 eV and 100,000 cm⁻¹ at 5.45 eV.", "The cells' own indices are 2.048, 2.053, 2.069, 2.037, and those cells' mean density is 6.471 g/cm³."]}, "run_times": ["melt and quench on the learned potential PET-MAD-S 1.6 (with VASP's single points, to correct its pressure), 6 runs (98 to 103 atoms): 7,390 to 16,322 s each on 4 vCPUs (AMD EPYC).", "r²SCAN+rVV10 relaxation in VASP, 6 runs (98 to 103 atoms): 760 to 4,528 s each on 16 vCPUs (AMD EPYC, Intel Xeon).", "r²SCAN response to a field in VASP, 4 runs (98 to 103 atoms): 1,628 to 3,076 s each on 16 vCPUs (AMD EPYC, Intel Xeon).", "r²SCAN+rVV10 force constants in VASP, 4 runs (98 to 103 atoms): 680 to 1,403 s each on 16 vCPUs (AMD EPYC).", "r²SCAN+rVV10 elastic constants in VASP, 6 runs (98 to 103 atoms): 1,383 to 3,405 s each on 16 vCPUs (AMD EPYC, Intel Xeon).", "HSE06 levels in VASP, 4 runs (98 to 103 atoms): 306 to 598 s each on 16 vCPUs (AMD EPYC, Intel Xeon).", "r²SCAN optical spectrum in VASP, 4 runs (98 to 103 atoms): 1,056 to 1,752 s each on 16 vCPUs (AMD EPYC)."]}